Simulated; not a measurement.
{"material": "ZnO with Ge on 2.08% of the cation sites and compensating vacancies on 2.08% of the cation sites, stress-free", "series": ["ZnO with 1 X on cation sites and 1 cation vacancy, in a cell of 48 formula units, stress-free: the element X changes", "ZnO with n Ge on cation sites and n cation vacancies, in a cell of 48 formula units, stress-free: the number n changes"], "method": "Plane-wave PAW DFT in our DFT code, with static nuclei, in a neutral periodic cell of 48 formula units, Zn46GeO48. Structures were searched with the learned potential PET-MAD, which also proposed the steps, and relaxed on r²SCAN+rVV10's forces at the k-point (¼, ¼, ¼). Values in r²SCAN, PBEsol and LDA are each relaxed again in that functional, on its own lattice, and HSE06's are single points on the r²SCAN+rVV10 structures. Energies, gaps and charges are taken on four k-points that include Γ, after a search for lower electronic states, which also tries spin in the main method, and in the others if the gap is narrow. A gap is between the last filled and the first empty level there, a defect's included. The smooth cutoff is centred at 570 eV, or 510 eV in HSE06. The cell's size and c/a are free, and it keeps its hexagonal shape. The cations are in one fixed quasi-random arrangement. Coordinations are Hoppe's effective ones, with their weighted bond lengths. The dopants' and vacancies' sites aren't searched again in the reversed state, so it can differ in energy. Uniform reversal is a climbing elastic band on which the columns of atoms along c are held in step. The atoms are otherwise free. A barrier is its top over the starting state. That top wasn't tested for a second unstable direction, so a lower way may lie beside it. The polarisation is half the charge that a reversal moves along c, by Berry phases. Those phases, and the images' and the reversed state's energies, are at (¼, ¼, ¼). The steepest slope is the field along c at which the band's own path would run downhill throughout. Nothing is relaxed in a field, so it only estimates the intrinsic coercive field. Real films switch by nuclei and moving walls, at lower fields. The free path holds no atoms, and its barrier depends on the cell's size. It was searched with PET-MAD, on which its way between the saddles rests. The other methods have only the saddle that is highest in the main one.", "known_errors": ["The checks against measurements give mean differences, for r²SCAN+rVV10 unless another method is named. Our marks were set beforehand. A value's is in brackets, and changes between compositions or stresses have to be within 50% of their size, with 80% going the right way.", "The polarisation, against the remanent one of AlScN, AlBN, AlYN, AlGdN, GaScN and ZnMgO films: 7% off on 15 values (mark 10%); the changes are 37% off; 6 of 6 go the right way. This met our marks.", "The steepest slope of a uniform reversal's energy against its polarisation, in stress-free cells, against alloy films' coercive fields: 4.0 times as large on 9 values (mark 50%). This missed our marks. In clamped AlScN it's 6 times. Films switch by nuclei and moving walls.", "That slope's relative changes, against those of coercive fields: the changes are 39% off; 12 of 14 go the right way. This met our marks.", "Barriers have no measured values. Other dopants weren't checked, nor the effects of vacancies.", "VASP's r²SCAN+rVV10 differs by 1% on 6 barriers (of 228 meV per formula unit on average).", "In undoped crystals, on 24 barriers (of 409 meV per formula unit on average), the differences from the RPA are 3% for r²SCAN+rVV10, 4% for r²SCAN, 8% for PBEsol, 4% for LDA and 2% for HSE06.", "The free path is searched twice, the second time harder, and the lower sound one is kept. ", "Our DFT code warns that the Berry phases' mesh is coarse, but 2×2×4 k-points changed 7 polarisations by 0.2% at most.", "Another quasi-random arrangement of the dopants changed 12 uniform barriers by 4% on average, and 19 meV per formula unit at most."], "starting_state": {"r²SCAN+rVV10": {"a_A": 3.227, "c_A": 5.192, "c_over_a": 1.609, "mean_u": 0.3801, "least_and_most_buckling_of_a_column_A": [0.48, 0.71], "volume_per_cation_site_A3": 23.42, "by_element": {"Zn": {"coordination": 4.0, "bond_A": 1.964, "bader_charge_e": 1.29}, "Ge": {"coordination": 4.0, "bond_A": 1.774, "bader_charge_e": 2.43}, "O": {"coordination": 3.9, "bond_A": 1.957, "bader_charge_e": -1.29}}}, "gap_eV": {"r²SCAN+rVV10": 1.1, "HSE06": 2.39}}, "uniform_reversal": {"by the layered hexagonal structure": {"motion": "Each buckled layer flattens, and buckles the other way.", "barrier_meV_per_formula_unit": {"r²SCAN+rVV10": 92.2, "r²SCAN": 103.5, "PBEsol": 105.2, "LDA": 106.1, "HSE06": 115.7}, "polarisation_uC_per_cm2": {"r²SCAN+rVV10": 85.1, "r²SCAN": 84.5, "PBEsol": 85.2, "LDA": 87.9}, "steepest_slope_as_a_field_there_and_back_MV_per_cm": {"r²SCAN+rVV10": [16.4, 16.4], "r²SCAN": [17.7, 17.7], "PBEsol": [18.4, 17.6], "LDA": [18.4, 18.3]}, "reversed_state's_energy_meV_per_formula_unit": {"r²SCAN+rVV10": 0.0, "r²SCAN": 0.0, "PBEsol": 0.0, "LDA": 0.0}, "r²SCAN+rVV10": {"anions'_mean_travel_against_the_cations_A": 1.249, "effective_charge_of_an_anion_over_that_travel_e": -1.99, "images": {"charge_switched_uC_per_cm2": [0.0, 6.2, 14.0, 24.3, 37.9, 57.5, 82.8, 110.8, 131.5, 145.8, 156.1, 164.1, 170.2], "energy_meV_per_formula_unit": [0.0, 6.5, 24.0, 48.0, 71.9, 88.6, 92.6, 89.4, 72.9, 48.5, 24.3, 6.7, 0.0], "largest_force_left_eV_per_A": 0.03}}, "top": {"r²SCAN+rVV10": {"a_A": 3.412, "c_A": 4.438, "c_over_a": 1.301, "mean_u": 0.4972, "least_and_most_buckling_of_a_column_A": [0.01, 0.01], "volume_per_cation_site_A3": 22.38, "by_element": {"Zn": {"coordination": 4.4, "bond_A": 2.019, "bader_charge_e": 1.31}, "Ge": {"coordination": 4.7, "bond_A": 1.839, "bader_charge_e": 2.46}, "O": {"coordination": 4.3, "bond_A": 2.012, "bader_charge_e": -1.31}}}, "gap_eV": {"r²SCAN+rVV10": 1.12, "HSE06": 2.43}}}}, "lowest_free_path_found": {"search": "PET-MAD relaxed 10 paths, towards 1 reversed state. The one that was kept, by its r²SCAN+rVV10 top, began as the route by the layered hexagonal structure, taken by single columns. It has 21 high summits in PET-MAD, of which r²SCAN+rVV10 refined 1.", "barrier_meV_per_formula_unit": {"r²SCAN+rVV10": 59.1, "r²SCAN": 54.2, "PBEsol": 52.1, "LDA": 59.0, "HSE06": 48.0}, "r²SCAN+rVV10": {"barrier_eV_per_cell": 2.84, "barrier_over_the_lowest_uniform_one": 0.64, "columns_at_the_top": {"under a fifth of the way": 10, "on their way": 2, "over four fifths of the way": 12}}, "top": {"r²SCAN+rVV10": {"a_A": 3.253, "c_A": 5.212, "c_over_a": 1.602, "mean_u": 0.5134, "least_and_most_buckling_of_a_column_A": [-0.69, 0.66], "volume_per_cation_site_A3": 23.88, "by_element": {"Zn": {"coordination": 3.9, "bond_A": 1.962, "bader_charge_e": 1.29}, "Ge": {"coordination": 4.0, "bond_A": 1.775, "bader_charge_e": 2.42}, "O": {"coordination": 3.8, "bond_A": 1.955, "bader_charge_e": -1.29}}}, "gap_eV": {"r²SCAN+rVV10": 1.15, "HSE06": 2.46}}}, "changes": {"from": "ZnO, stress-free", "the barrier to uniform reversal by the layered hexagonal structure, in meV per formula unit": {"r²SCAN+rVV10": -15.4, "r²SCAN": -15.3, "PBEsol": -16.5, "LDA": -18.3, "HSE06": -15.5, "methods_agree_on_the_sign": "yes"}, "the barrier on the lowest free path found, in meV per formula unit": {"r²SCAN+rVV10": -7.8, "r²SCAN": -7.7, "PBEsol": -7.7, "LDA": -8.2, "HSE06": -7.7, "methods_agree_on_the_sign": "yes"}, "the polarisation that reverses by the layered hexagonal structure, in μC/cm²": {"r²SCAN+rVV10": -0.3, "r²SCAN": -0.4, "PBEsol": -0.4, "LDA": -0.4, "methods_agree_on_the_sign": "too close to tell"}}, "r²SCAN+rVV10_structure_at_the_top_by_the_layered_hexagonal_structure": {"cell_A": [[10.237, 0.0, 0.0], [0.0, 11.821, 0.0], [0.0, 0.0, 8.876]], "fractional_positions": {"Zn": "0.9933 0.0010 0.9702; 0.1657 0.2501 0.9705; 0.9988 0.1680 0.2189; 0.1678 0.4172 0.2196; 0.9975 0.0041 0.4704; 0.1663 0.2498 0.4702; 0.9991 0.1680 0.7217; 0.1679 0.4170 0.7211; 0.0005 0.5000 0.9703; 0.1669 0.7496 0.9705; 0.9991 0.6669 0.2198; 0.1614 0.9172 0.2120; 0.0024 0.4994 0.4704; 0.1668 0.7503 0.4702; 0.9994 0.6669 0.7209; 0.1619 0.9174 0.7287; 0.3359 0.9980 0.9715; 0.5066 0.2484 0.9704; 0.3347 0.1684 0.2125; 0.5000 0.4151 0.2199; 0.5029 0.2505 0.4704; 0.3346 0.1679 0.7282; 0.4999 0.4151 0.7208; 0.3344 0.5005 0.9702; 0.5005 0.7519 0.9705; 0.3341 0.6677 0.2201; 0.5095 0.9178 0.2290; 0.3333 0.5010 0.4705; 0.4997 0.7475 0.4702; 0.3340 0.6678 0.7206; 0.5088 0.9177 0.7116; 0.6705 0.0009 0.9698; 0.8297 0.2498 0.9701; 0.6691 0.1591 0.2402; 0.8335 0.4164 0.2197; 0.8344 0.2528 0.4705; 0.6690 0.1592 0.7003; 0.8336 0.4166 0.7210; 0.6662 0.4996 0.9704; 0.8333 0.7523 0.9700; 0.6672 0.6661 0.2193; 0.8272 0.9179 0.2400; 0.6661 0.4987 0.4703; 0.8344 0.7458 0.4706; 0.6670 0.6660 0.7213; 0.8273 0.9179 0.7005", "Ge": "0.3312 0.9986 0.4694", "O": "0.9999 0.0014 0.2200; 0.1692 0.2495 0.2215; 0.0017 0.1687 0.4686; 0.1692 0.4150 0.4689; 0.0006 0.0016 0.7179; 0.1693 0.2494 0.7165; 0.0010 0.1677 0.9692; 0.1680 0.4154 0.9689; 0.0016 0.4999 0.2182; 0.1670 0.7525 0.2217; 0.0039 0.6651 0.4688; 0.1772 0.9242 0.4685; 0.0017 0.4999 0.7197; 0.1670 0.7528 0.7162; 0.0022 0.6670 0.9690; 0.1697 0.9196 0.9695; 0.3316 0.0003 0.2478; 0.4991 0.2481 0.2224; 0.3323 0.1522 0.4686; 0.4974 0.4170 0.4688; 0.3313 0.0004 0.6899; 0.4984 0.2483 0.7156; 0.3335 0.1620 0.9695; 0.4993 0.4148 0.9691; 0.3340 0.5011 0.2173; 0.5005 0.7515 0.2230; 0.3317 0.6665 0.4689; 0.4756 0.9168 0.4690; 0.3339 0.5012 0.7207; 0.5004 0.7513 0.7149; 0.3335 0.6679 0.9690; 0.4932 0.9164 0.9687; 0.6670 0.9989 0.1996; 0.8337 0.2503 0.2179; 0.6686 0.1765 0.4698; 0.8352 0.4199 0.4688; 0.6666 0.9987 0.7379; 0.8343 0.2506 0.7198; 0.6673 0.1686 0.9678; 0.8338 0.4180 0.9690; 0.6659 0.4991 0.2189; 0.8330 0.7487 0.2176; 0.6658 0.6656 0.4687; 0.8491 0.9077 0.4698; 0.6658 0.4991 0.7190; 0.8330 0.7482 0.7203; 0.6647 0.6667 0.9691; 0.8369 0.9145 0.9677"}}, "run_times": ["one route's r²SCAN+rVV10 relaxations and elastic bands in our DFT code, with starts and steps from PET-MAD (95 atoms): 712 s on 8 vCPUs (AMD EPYC 9755).", "a search for paths with PET-MAD, and its r²SCAN+rVV10 saddles in our DFT code, 2 runs (95 atoms): 1,974 to 5,800 s each on 16 vCPUs (AMD EPYC 9755, Intel Xeon 6975P-C).", "r²SCAN+rVV10 single points in our DFT code, with a search for lower electronic states and Bader charges (95 atoms): 619 s on 8 vCPUs (AMD EPYC 9755).", "the phases, bands and saddle relaxed again in r²SCAN, in our DFT code, with steps from PET-MAD (95 atoms): 353 s on 8 vCPUs (AMD EPYC 9755).", "r²SCAN single points in our DFT code, with a search for lower electronic states (95 atoms): 139 s on 8 vCPUs (AMD EPYC 9755).", "the phases, bands and saddle relaxed again in PBEsol, in our DFT code, with steps from PET-MAD (95 atoms): 294 s on 8 vCPUs (AMD EPYC 9755).", "PBEsol single points in our DFT code, with a search for lower electronic states (95 atoms): 712 s on 8 vCPUs (AMD EPYC 9755).", "the phases, bands and saddle relaxed again in LDA, in our DFT code, with steps from PET-MAD (95 atoms): 381 s on 8 vCPUs (AMD EPYC 9755).", "LDA single points in our DFT code, with a search for lower electronic states (95 atoms): 246 s on 8 vCPUs (AMD EPYC 9755).", "HSE06 single points in our DFT code, with a search for lower electronic states (95 atoms): 41 s on one H100.", "r²SCAN+rVV10 single points in our DFT code, with a search for lower electronic states and Berry phases (95 atoms): 207 s on 8 vCPUs (AMD EPYC 9755).", "r²SCAN single points in our DFT code, with a search for lower electronic states and Berry phases (95 atoms): 251 s on 8 vCPUs (AMD EPYC 9755).", "PBEsol single points in our DFT code, with a search for lower electronic states and Berry phases (95 atoms): 181 s on 8 vCPUs (AMD EPYC 9755).", "LDA single points in our DFT code, with a search for lower electronic states and Berry phases (95 atoms): 133 s on 8 vCPUs (AMD EPYC 9755)."]}